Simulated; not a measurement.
{"formula": "TiNiRuRh", "space_group": "Pmmm", "property": "Bader charges", "method": {"name": "r²SCAN, with Bader's analysis of the density", "program": "our DFT code", "known_error": "In our tests on over 100 crystals, our DFT code's and VASP's mean charges of an element differed by 0.01 e in the median, and by about 0.3 e at most, in perchlorates, where our DFT code's match a calculation with all the electrons."}, "notes": ["A Bader charge is not an oxidation state: in a salt it's usually smaller, and in an alloy it also counts how the atoms share the space.", "Our own script averages the atoms' charges, and gives any maximum of the density on a bond between two like atoms of a non-metal or metalloid to those atoms.", "Electrons between the atoms, as in an electride, count as an atom's unless the density has a maximum there."], "structure": {"cell": {"a": 3.591, "b": 3.796, "c": 3.852}, "sites": [["Ti", "1a", 0, 0, 0], ["Ni", "1g", 0, 0.5, 0.5], ["Ru", "1f", 0.5, 0.5, 0], ["Rh", "1d", 0.5, 0, 0.5]], "relaxed_in": "r²SCAN", "starting_structure": "a calculated one from the Alexandria database"}, "values": {"mean_charges_e": {"Ti": 1.5, "Ni": -0.25, "Ru": -0.52, "Rh": -0.73}, "mean_basin_volumes_Å3": {"Ti": 8.8, "Ni": 11.8, "Ru": 15.9, "Rh": 16.1}}, "ground_state": {"method": "r²SCAN", "program": "our DFT code", "energy_above_hull_meV_per_atom": 83, "magnetic_order": "none"}, "run_times": {"this_property": ["Our DFT code, r²SCAN single point with Bader charges (4 atoms, 3,744 k-points): 39 s on 4 vCPUs (Intel Xeon)."]}}